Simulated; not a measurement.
{"formula": "Cs6WP4", "space_group": "P6_3mc", "property": "refractive index and optical absorption", "method": {"name": "r²SCAN+rVV10 by independent particles, moved to HSE06's gap, without excitons, local fields, phonons or spin–orbit coupling", "program": "dft", "known_error": "In our tests on 54 crystals with direct gaps over 1.2 eV, it missed the refractive index measured below the gap by 3% on average, while Abbe numbers were about a quarter too high, and absorption near the edge was often only half the measured."}, "notes": ["If p, d or f levels of W form a band edge, spin–orbit coupling mixes them, which can brighten a weak or forbidden transition, though not one that parity forbids, and can shrink the spread between polarisations.", "The onsets share the error of HSE06's gap. In our tests on 150 semiconductors to which it gave 1 to 4 eV, HSE06 missed the measured gap by 0.3 eV on average, and was up to about 1 eV too narrow in ionic ones.", "Coordinates of k are in the reciprocal axes of the conventional cell."], "caution": "The crystal's structure or ground state is in some doubt; see the notes after the results.", "values": {"refractive_index_at_long_wavelengths": 2.45, "electronic_permittivity": 5.99, "refractive_index_at_589_nm": 2.93, "refractive_index_at_589_nm_by_polarisation": {"across c": 3.06, "along c": 2.72}, "birefringence_at_long_wavelengths": 0.03, "birefringence_at_589_nm": 0.331, "abbe_number": null, "onset_of_direct_absorption_at_1_per_μm_eV": 1.62, "onset_above_band_gap_eV": 0.53, "onset_of_direct_absorption_at_10_per_μm_eV": 2.02, "direct_absorption_at_589_nm_per_μm": 13, "efficiency_of_an_ideal_solar_cell_0.5_μm_thick_by_direct_absorption_percent": 18.3}, "structure": {"cell": {"a": 10.654, "c": 8.671}, "sites": [["Cs", "6c", 0.1454, 0.8546, 0], ["Cs", "6c", 0.4623, 0.5377, 0.3095], ["W", "2b", "1/3", "2/3", 0.7097], ["P", "2b", "1/3", "2/3", 0.9756], ["P", "6c", 0.2139, 0.7861, 0.6261]], "relaxed_in": "r²SCAN+rVV10", "starting_structure": "a calculated one from the Alexandria database"}, "ground_state": {"method": "r²SCAN+rVV10", "program": "dft", "energy_above_hull_meV_per_atom": 0, "magnetic_order": "none"}, "notes_on_the_results": {"notes": ["Every transition is moved up by 0.49 eV, which makes the least direct gap 1.24 eV, as in HSE06. The band gap in HSE06 is 1.09 eV, and without phonons nothing is absorbed between the two.", "The transition across r²SCAN+rVV10's least direct gap, at a point near k = (0.2, 0.07, 0), is forbidden or nearly so: its Kane energy 2|p|²/m is under 0.01 eV. The first transition at that point whose mean Kane energy is 1 eV or more lies 1.46 eV higher.", "Direct absorption that is under 1 per μm, but can still matter in a thick piece, begins at the least direct gap of 1.24 eV.", "Some polarisation reaches 1 per μm at 1.61 eV, and at 1.75 eV all of them do, a spread of 0.14 eV. By axis, it is first reached at 1.61 eV across c and 1.75 eV along c. In between, the strongest absorption falls back to 1.7 per μm, at 1.75 eV.", "Up to 8 eV, the mean ε₂, smoothed by 0.1 eV, has peaks of 6.5 at 2.5 eV, 5.2 at 3.3 eV, 4.8 at 4.6 eV and 5.7 at 5.6 eV.", "Light of 589 nm lies above the direct gap, so the index there is the real part of a complex one, which we haven't tested and which can change fast with the wavelength. The mean index doesn't rise from 656 nm to 486, where it is 3.06 and 2.32, so it has no Abbe number.", "Sunlight (AM1.5G) offers 44.4 mA/cm² above the band gap of 1.09 eV, of which a film 500 nm thick on a mirror, with no reflection at its front, absorbs 25.4 by direct transitions. With only the radiative loss of a perfect absorber with that gap, a film's efficiency would be 18.3%.", "The remaining notes are on the crystal's structure and ground state.", "At its size, the gap in r²SCAN+rVV10 is typically 20 to 40% too narrow, by our tests, and can be under half the real one."]}, "run_times": {"this_property": ["HSE06 single point with band energies (22 atoms, 3×3×3 k-mesh, bands at 5 k-points): 79 s on 32 vCPUs (Intel Xeon).", "r²SCAN+rVV10 single point with independent-particle optics (22 atoms, 4×4×4 k-mesh, 241 bands, k·p interpolation between the k-points): 50 s on 16 vCPUs (AMD EPYC).", "r²SCAN+rVV10 single point with independent-particle optics (22 atoms, 4×4×4 k-mesh, 1 k-point for the optics, 49 empty bands): 31 s on 16 vCPUs (AMD EPYC).", "Together these used 64 vCPU-minutes."]}}